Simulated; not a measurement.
{"material": "Mo(110) on TiSi-ended Ti₅Si₃(0001) (Mn₅Si₃ structure)", "family": "metal films on silicides and a germanide", "design": {"metal": "Mo(110)", "substrate": "Ti5Si3(0001):TiSi"}, "interface": "Mo(110) on TiSi-ended Ti₅Si₃(0001) (Mn₅Si₃ structure)", "metal_structure": "bcc", "model": "A clean film on a clean face, at 0 K. It is strained to a common cell with at least six of its atoms to a layer, and never to a smaller one or a multiple of that, even where the two lattices match, so it usually meets the face at many different sites. The work of adhesion is the work to part them, or twice the metal's surface energy if that is less. The contact angle follows from it by the Young–Dupré equation.", "method": "r²SCAN+rVV10 with PAW at 450 eV, in the DFT code. The learned potential PET-MAD searched for the face's reconstruction and the film's placing, and DFT relaxed the lowest that it found, with the ceramic's lower half held and the film's outer layers rigid. There is no dipole correction. Each material's crystal and surface energy, and an insulator's band edges, were calculated once beforehand, and aren't among this design's timed runs.", "check_against_measurements": {"summary": "No measurement of wetting was found for these crystals, so the values are unchecked. On insulating oxides and halides, the same method's changes were 0.73 J/m² off, against 0.84 for predicting none.", "properties": {}}, "known_limit": "The work to part is the strained film's, while the metal's surface energy is the unstrained one. The contact angle, the cap on the work of adhesion and any interface energy therefore mix the two, and may be biased where the strain changes the film's area by over 5%, as it does in this cell. The size of that bias wasn't calculated.", "warnings": ["This face's ending names its highest atoms, or an ionic crystal's highest cation, which needn't make up its whole outer plane."], "work_of_adhesion_J_per_m2": 4.57, "work_to_part_J_per_m2": 4.57, "work_to_part_before_sides_relax_J_per_m2": 5.09, "work_to_part_by_PET_MAD_J_per_m2": 4.15, "given_back_as_sides_relax_J_per_m2": {"film": 0.29, "ceramic": 0.24}, "contact_angle_degrees": 69, "metal_surface_energy_J_per_m2": 3.37, "ceramic_surface_energy_mean_of_both_faces_J_per_m2": 2.35, "first_layer_above_highest_ceramic_atom_angstrom": 1.95, "first_layer_to_nearest_ceramic_atom": {"Mo–Ti": {"least_angstrom": 2.64, "mean_angstrom": 2.81, "film_atoms": 15, "film_atoms_near_the_least": 15, "near_means_within_angstrom": 0.35}, "Mo–Si": {"least_angstrom": 2.46, "mean_angstrom": 2.62, "film_atoms": 15, "film_atoms_near_the_least": 14, "near_means_within_angstrom": 0.35}}, "in_the_top_angstrom_of_a_cell_of_the_bare_face": "3 Si and 3 Ti", "area_angstrom2": 95.7, "film_principal_strains": [-0.0348, -0.0543], "angle_as_laid_between_film_shortest_in_plane_bond_and_face_shortest_repeat_degrees": 19.1, "k_mesh": [4, 2, 1], "crystals": ["Ti₅Si₃ is indexed in P63/mcm, with a = 7.432 Å, c = 5.100 Å, as DFT relaxed it. It started from the Crystallography Open Database's entry 1541130, which PET-MAD relaxed first."], "structure_relaxed_by_PET_MAD": {"cell_angstrom": [[-3.716, -6.436, 0.0], [11.148, -6.436, 0.0], [0.0, 0.0, 28.895]], "elements": ["Ti", "Ti", "Ti", "Ti", "Ti", "Ti", "Si", "Si", "Si", "Si", "Si", "Si", "Ti", "Ti", "Ti", "Ti", "Ti", "Ti", "Ti", "Ti", "Ti", "Ti", "Si", "Si", "Si", "Si", "Si", "Si", "Ti", "Ti", "Ti", "Ti", "Ti", "Ti", "Ti", "Ti", "Ti", "Ti", "Si", "Si", "Si", "Si", "Si", "Si", "Ti", "Ti", "Ti", "Ti", "Ti", "Ti", "Ti", "Ti", "Ti", "Ti", "Si", "Si", "Si", "Si", "Si", "Si", "Ti", "Ti", "Ti", "Ti", "Mo", "Mo", "Mo", "Mo", "Mo", "Mo", "Mo", "Mo", "Mo", "Mo", "Mo", "Mo", "Mo", "Mo", "Mo", "Mo", "Mo", "Mo", "Mo", "Mo", "Mo", "Mo", "Mo", "Mo", "Mo", "Mo", "Mo", "Mo", "Mo", "Mo", "Mo", "Mo", "Mo", "Mo", "Mo", "Mo", "Mo", "Mo", "Mo", "Mo", "Mo", "Mo", "Mo", "Mo", "Mo", "Mo", "Mo", "Mo", "Mo", "Mo", "Mo", "Mo", "Mo", "Mo", "Mo", "Mo", "Mo", "Mo", "Mo", "Mo"], "positions_angstrom": [[5.57, -6.526, 14.285], [-1.922, -6.191, 14.261], [6.627, -11.17, 14.333], [2.971, -5.394, 14.182], [-0.855, -1.209, 14.214], [2.666, -8.198, 14.226], [8.206, -6.26, 14.523], [0.654, -6.604, 14.412], [5.05, -9.015, 14.316], [1.384, -2.209, 14.584], [-1.956, -3.625, 14.407], [5.158, -4.06, 14.355], [7.441, -8.479, 13.472], [-0.135, -8.767, 13.379], [7.388, -4.302, 13.101], [0.27, -4.216, 13.464], [9.284, -6.377, 11.879], [1.831, -6.494, 11.86], [4.558, -7.992, 11.877], [0.976, -1.618, 11.923], [-2.785, -4.787, 11.905], [4.659, -4.883, 11.83], [6.646, -6.471, 11.828], [-0.767, -6.426, 11.938], [5.968, -10.262, 11.897], [2.278, -3.977, 11.841], [-1.434, -2.501, 11.982], [2.19, -9.018, 11.803], [7.442, -4.299, 10.567], [-0.011, -4.275, 10.651], [7.471, -8.588, 10.633], [3.678, -2.143, 10.618], [5.573, -6.436, 9.332], [-1.859, -6.436, 9.332], [6.503, -11.264, 9.332], [2.787, -4.828, 9.332], [-0.929, -1.608, 9.332], [2.787, -8.044, 9.332], [8.233, -6.436, 9.332], [0.801, -6.436, 9.332], [5.173, -8.96, 9.332], [1.457, -2.524, 9.332], [-2.259, -3.912, 9.332], [5.173, -3.912, 9.332], [7.432, -8.581, 8.001], [-0.0, -8.581, 8.001], [7.432, -4.291, 8.001], [0.001, -4.291, 8.001], [9.273, -6.436, 6.938], [1.842, -6.436, 6.938], [4.653, -8.059, 6.937], [0.937, -1.623, 6.937], [-2.778, -4.812, 6.937], [4.653, -4.812, 6.937], [6.639, -6.436, 6.653], [-0.793, -6.436, 6.653], [5.971, -10.341, 6.653], [2.255, -3.905, 6.653], [-1.462, -2.532, 6.656], [2.254, -8.968, 6.656], [3.715, -10.726, 5.5], [-0.001, -4.29, 5.5], [7.432, -8.581, 5.5], [0.0, -8.581, 5.5], [7.911, -13.149, 16.556], [8.334, -10.6, 16.645], [5.144, -14.472, 16.504], [10.24, -14.289, 16.507], [10.678, -11.755, 16.479], [7.368, -15.702, 16.518], [12.444, -15.542, 16.521], [12.986, -12.985, 16.624], [9.711, -16.848, 16.43], [14.718, -16.995, 15.855], [15.171, -14.253, 16.522], [11.998, -18.108, 16.602], [5.682, -11.89, 16.66], [17.318, -15.678, 16.578], [14.166, -19.521, 16.664], [6.594, -13.768, 18.856], [7.065, -11.165, 18.9], [7.563, -8.598, 18.882], [8.83, -15.021, 18.816], [9.316, -12.456, 18.852], [9.794, -9.881, 18.853], [11.073, -16.251, 18.833], [11.554, -13.681, 18.856], [12.038, -11.12, 18.834], [13.311, -17.53, 18.823], [13.794, -14.982, 18.827], [14.287, -12.37, 18.868], [15.502, -18.889, 18.855], [15.971, -16.291, 18.81], [16.483, -13.714, 18.867], [7.952, -13.072, 21.172], [8.447, -10.498, 21.172], [5.227, -14.359, 21.172], [10.181, -14.359, 21.172], [10.676, -11.785, 21.172], [7.456, -15.646, 21.172], [12.411, -15.646, 21.172], [12.906, -13.072, 21.172], [9.686, -16.934, 21.172], [14.64, -16.934, 21.172], [15.136, -14.359, 21.172], [11.915, -18.221, 21.172], [5.722, -11.785, 21.172], [17.365, -15.646, 21.172], [14.145, -19.508, 21.172], [6.589, -13.716, 23.395], [7.084, -11.141, 23.395], [7.58, -8.567, 23.395], [8.819, -15.003, 23.395], [9.314, -12.428, 23.395], [9.81, -9.854, 23.395], [11.048, -16.29, 23.395], [11.544, -13.716, 23.395], [12.039, -11.141, 23.395], [13.278, -17.577, 23.395], [13.773, -15.003, 23.395], [14.268, -12.428, 23.395], [15.507, -18.864, 23.395], [16.003, -16.29, 23.395], [16.498, -13.716, 23.395]]}, "structure_relaxed_by_DFT": {"cell_angstrom": [[-3.716, -6.436, 0.0], [11.148, -6.436, 0.0], [0.0, 0.0, 28.895]], "elements": ["Ti", "Ti", "Ti", "Ti", "Ti", "Ti", "Si", "Si", "Si", "Si", "Si", "Si", "Ti", "Ti", "Ti", "Ti", "Ti", "Ti", "Ti", "Ti", "Ti", "Ti", "Si", "Si", "Si", "Si", "Si", "Si", "Ti", "Ti", "Ti", "Ti", "Ti", "Ti", "Ti", "Ti", "Ti", "Ti", "Si", "Si", "Si", "Si", "Si", "Si", "Ti", "Ti", "Ti", "Ti", "Ti", "Ti", "Ti", "Ti", "Ti", "Ti", "Si", "Si", "Si", "Si", "Si", "Si", "Ti", "Ti", "Ti", "Ti", "Mo", "Mo", "Mo", "Mo", "Mo", "Mo", "Mo", "Mo", "Mo", "Mo", "Mo", "Mo", "Mo", "Mo", "Mo", "Mo", "Mo", "Mo", "Mo", "Mo", "Mo", "Mo", "Mo", "Mo", "Mo", "Mo", "Mo", "Mo", "Mo", "Mo", "Mo", "Mo", "Mo", "Mo", "Mo", "Mo", "Mo", "Mo", "Mo", "Mo", "Mo", "Mo", "Mo", "Mo", "Mo", "Mo", "Mo", "Mo", "Mo", "Mo", "Mo", "Mo", "Mo", "Mo", "Mo", "Mo", "Mo", "Mo", "Mo", "Mo"], "positions_angstrom": [[5.556, -6.514, 14.232], [-1.93, -6.176, 14.264], [6.622, -11.157, 14.319], [2.947, -5.346, 14.153], [-0.85, -1.2, 14.197], [2.66, -8.179, 14.223], [8.201, -6.251, 14.531], [0.654, -6.579, 14.373], [5.066, -9.022, 14.287], [1.408, -2.252, 14.551], [-1.957, -3.605, 14.402], [5.145, -4.04, 14.328], [7.446, -8.454, 13.418], [-0.117, -8.729, 13.322], [7.386, -4.303, 13.09], [0.229, -4.213, 13.392], [9.289, -6.367, 11.872], [1.843, -6.485, 11.843], [4.562, -7.987, 11.839], [0.98, -1.624, 11.902], [-2.782, -4.778, 11.902], [4.647, -4.878, 11.807], [6.65, -6.46, 11.806], [-0.762, -6.419, 11.946], [5.968, -10.247, 11.905], [2.273, -3.956, 11.83], [-1.437, -2.498, 11.988], [2.192, -9.018, 11.806], [7.445, -4.295, 10.555], [-0.014, -4.27, 10.639], [7.476, -8.584, 10.624], [3.683, -2.14, 10.61], [5.573, -6.436, 9.332], [-1.859, -6.436, 9.332], [6.503, -11.264, 9.332], [2.787, -4.828, 9.332], [-0.929, -1.608, 9.332], [2.787, -8.044, 9.332], [8.233, -6.436, 9.332], [0.801, -6.436, 9.332], [5.173, -8.96, 9.332], [1.457, -2.524, 9.332], [-2.259, -3.912, 9.332], [5.173, -3.912, 9.332], [7.432, -8.581, 8.001], [-0.0, -8.581, 8.001], [7.432, -4.291, 8.001], [0.001, -4.291, 8.001], [9.273, -6.436, 6.938], [1.842, -6.436, 6.938], [4.653, -8.059, 6.937], [0.937, -1.623, 6.937], [-2.778, -4.812, 6.937], [4.653, -4.812, 6.937], [6.639, -6.436, 6.653], [-0.793, -6.436, 6.653], [5.971, -10.341, 6.653], [2.255, -3.905, 6.653], [-1.462, -2.532, 6.656], [2.254, -8.968, 6.656], [3.715, -10.726, 5.5], [-0.001, -4.29, 5.5], [7.432, -8.581, 5.5], [0.0, -8.581, 5.5], [7.921, -13.155, 16.521], [8.334, -10.612, 16.638], [5.154, -14.483, 16.481], [10.242, -14.295, 16.5], [10.686, -11.753, 16.447], [7.39, -15.69, 16.518], [12.44, -15.566, 16.537], [12.992, -12.997, 16.603], [9.731, -16.862, 16.468], [14.704, -16.987, 15.786], [15.18, -14.282, 16.49], [12.002, -18.141, 16.571], [5.677, -11.906, 16.673], [17.319, -15.696, 16.577], [14.165, -19.537, 16.652], [6.598, -13.761, 18.852], [7.069, -11.175, 18.887], [7.58, -8.592, 18.878], [8.834, -15.032, 18.811], [9.321, -12.458, 18.836], [9.8, -9.885, 18.837], [11.071, -16.277, 18.834], [11.557, -13.698, 18.841], [12.036, -11.148, 18.834], [13.307, -17.558, 18.811], [13.791, -15.004, 18.804], [14.288, -12.403, 18.855], [15.503, -18.888, 18.839], [15.981, -16.301, 18.808], [16.483, -13.72, 18.856], [7.955, -13.082, 21.15], [8.45, -10.507, 21.15], [5.23, -14.369, 21.15], [10.184, -14.369, 21.15], [10.68, -11.794, 21.15], [7.459, -15.656, 21.15], [12.414, -15.656, 21.15], [12.909, -13.082, 21.15], [9.689, -16.943, 21.15], [14.643, -16.943, 21.15], [15.139, -14.369, 21.15], [11.918, -18.23, 21.15], [5.725, -11.794, 21.15], [17.368, -15.656, 21.15], [14.148, -19.518, 21.15], [6.592, -13.725, 23.373], [7.088, -11.151, 23.373], [7.583, -8.576, 23.373], [8.822, -15.012, 23.373], [9.317, -12.438, 23.373], [9.813, -9.864, 23.373], [11.051, -16.3, 23.373], [11.547, -13.725, 23.373], [12.042, -11.151, 23.373], [13.281, -17.587, 23.373], [13.776, -15.012, 23.373], [14.272, -12.438, 23.373], [15.51, -18.874, 23.373], [16.006, -16.3, 23.373], [16.501, -13.725, 23.373]]}, "run_times": ["search of a film's placings with PET-MAD (124 atoms): 118 s on 16 vCPUs (AMD EPYC).", "r²SCAN+rVV10 relaxation of a slab, 5 runs (60 to 124 atoms): 33 to 621 s each on 16 vCPUs (AMD EPYC, Intel Xeon)."]}